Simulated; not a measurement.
{"formula": "Y2CoB10", "space_group": "Pbam", "property": "surface energy and work function", "of": {"face": "(0 1 0)", "termination": "B, with B at 0.14 Å and Y at 0.72 Å beneath it as cut"}, "method": {"name": "r²SCAN on a slab", "program": "dft", "known_error": "In our r²SCAN tests, work functions were 0.2 eV too low on average and up to 0.7 (37 faces of 16 crystals), and five elements' mean surface energies within 21% of measurement; compounds' are untested."}, "notes": ["The surface stress is rough: in our test on one face of a metal, it went from 0.8 to 1.9 N/m with the mesh and the thickness.", "The cut breaks 52.4 Y–B (2.89 to 3.03 Å) and 8.7 B–B (1.65 Å) bonds per nm², for the two new faces together.", "The slab is bare and stoichiometric. A learned potential (PET-OMat) chose its cut and starting positions, from which r²SCAN relaxed it. A reconstruction may have been missed, and no other thickness was tried."], "values": {"surface_energy_J_per_m2": 2.82, "work_function_eV": 4.5, "tensile_surface_stress_averaged_over_directions_N_per_m": 1.5, "outer_atoms_move_out_from_slab_middle_A": {"B": -0.05}}, "structure": {"cell": {"a": 5.533, "b": 11.05, "c": 4.138}, "sites": [["Y", "4g", 0.2001, 0.367, 0], ["Co", "2b", 0, 0, 0.5], ["B", "4h", 0.0286, 0.1857, 0.5], ["B", "4h", 0.1284, 0.5399, 0.5], ["B", "4h", 0.1595, 0.6981, 0.5], ["B", "8i", 0.1995, 0.1128, 0.2004]], "relaxed_in": "r²SCAN", "starting_structure": "a calculated one from the Alexandria database", "slab": {"atoms": 26, "thickness_A": 11.0, "surface_cell": {"a": 4.14, "b": 5.53, "gamma": 90.0}}}, "ground_state": {"method": "r²SCAN", "program": "dft", "energy_above_hull_meV_per_atom": 0, "magnetic_order": "none"}, "notes_on_the_results": {"notes": ["Another cut of this face gives 2.61 J/m², as the mean of its two sides.", "Another cut of this face gives 2.66 J/m², as the mean of its two sides."]}, "run_times": {"this_property": ["The learned potential PET-OMat, first guess at the structure, which DFT may not use (26 atoms): 10 s on 4 vCPUs (AMD EPYC).", "The learned potential PET-OMat, screening and relaxations of candidate slabs, 4 runs: from 65 s (at most 112 atoms, 1 face) to 5.6 min (at most 112 atoms, 12 faces) on 16 vCPUs, summing to 14 min.", "r²SCAN relaxation in a fixed cell, 6 runs (cell with vacuum): from 17 s (26 atoms, 63 k-points, 6 steps) to 3.6 min (130 atoms, 16 k-points, 7 steps) on 16 vCPUs (Intel Xeon), summing to 8.8 min.", "r²SCAN single point, 10 runs: from 23 s (26 atoms, 140 k-points, cell with vacuum) to 3.2 min (104 atoms, 35 k-points, cell with vacuum) on 16 vCPUs, summing to 15 min.", "Together these used 10 vCPU-hours.", "These runs were for 6 cuts of its faces together."]}}